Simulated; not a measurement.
{"formula": "Fe2Pd8Sn", "space_group": "C2/m", "property": "electric field gradients and quadrupole couplings", "method": {"name": "r²SCAN", "program": "our DFT code", "known_error": "In our tests on 74 crystals, none a known magnet or with a U, 83 quadrupole couplings lay typically 10% from the measured ones, but small ones can be far off, and in four salts with nearly degenerate d orbitals Fe's Mössbauer splittings were mostly 1.6 to 3 times too large."}, "notes": ["The gradients are for atoms at rest. Vzz is the tensor's principal value of largest size. A coupling is the size of eQVzz/h, for the isotope's tabulated quadrupole moment Q (Stone, IAEA, INDC(NDS)-0833, 2021). A site's number counts its element's sites in the structure's order.", "Spin–orbit coupling is left out, which can move the gradients at and beside Sn. In our tests it moved some heavy elements' by next to nothing, and Bi's in Bi₂Se₃ by over half.", "The gradients are those of the magnetic state, whose order, uneven filling of the orbitals or slight distortion can give a site a gradient or an asymmetry that the structure's symmetry forbids. Where it makes a site's atoms differ, the largest is given. An NQR line leaves out the hyperfine field of that order, which would split it.", "The remaining notes are on the crystal's structure and ground state.", "r²SCAN puts the magnetic metals Cr, Fe and Co too low in energy beside many of their compounds, so one that has been made can seem unstable, most of all where that element is among its competing phases.", "r²SCAN can give a metal moments that are too large, or that the real one lacks, and can choose the wrong order."], "caution": "Some of these results are doubtful; see the notes after them.", "values": {"sites": {"Fe": {"Vzz_1e21_V_per_m2": -1.39, "asymmetry": 0.11}, "Pd1": {"Vzz_1e21_V_per_m2": 2.21, "asymmetry": 0.31, "Vzz_axis": "at 50° to its shortest bond (to Fe)", "isotope": "105Pd", "quadrupole_coupling_size_MHz": 35.3, "highest_NQR_line_MHz": 10.4}, "Pd2": {"Vzz_1e21_V_per_m2": 2.19, "asymmetry": 0.73, "Vzz_axis": "at 52° to its shortest bond (to Fe)", "isotope": "105Pd", "quadrupole_coupling_size_MHz": 34.9, "highest_NQR_line_MHz": 9.65}, "Pd3": {"Vzz_1e21_V_per_m2": -5.04, "asymmetry": 0.61, "Vzz_axis": "at 52° to its shortest bond (to Fe)", "isotope": "105Pd", "quadrupole_coupling_size_MHz": 80.5, "highest_NQR_line_MHz": 22.7}, "Pd4": {"Vzz_1e21_V_per_m2": 4.12, "asymmetry": 1.0, "isotope": "105Pd", "quadrupole_coupling_size_MHz": 65.8, "highest_NQR_line_MHz": 17.4}, "Sn": {"Vzz_1e21_V_per_m2": -7.67, "asymmetry": 0.12}}}, "structure": {"cell": {"a": 13.865, "b": 4.007, "c": 6.189, "beta": 106.39}, "sites": [["Fe", "4i", 0.2781, 0, 0.3486], ["Pd", "4i", 0.101, 0, 0.4672], ["Pd", "4i", 0.1813, 0, 0.9229], ["Pd", "4i", 0.3483, 0, 0.7847], ["Pd", "4i", 0.4557, 0, 0.2683], ["Sn", "2a", 0, 0, 0]], "relaxed_in": "r²SCAN", "starting_structure": "a calculated one from the Alexandria database"}, "ground_state": {"method": "r²SCAN", "program": "our DFT code", "energy_above_hull_meV_per_atom": 24, "magnetic_order": "ferromagnetic"}, "notes_on_the_results": {"notes": ["By Löwdin's projections, Pd1's d orbitals hold 9.37 electrons, and dxy + dx²−y² − (dxz + dyz)/2 − dz² is 0.00, with z along the axis of Vzz; Pd3's d orbitals hold 9.38 electrons, and dxy + dx²−y² − (dxz + dyz)/2 − dz² is −0.02, with z along the axis of Vzz; Pd4's d orbitals hold 9.38 electrons, and dxy + dx²−y² − (dxz + dyz)/2 − dz² is +0.04, with z along the axis of Vzz. These counts move charge from anions to cations, so they compare only between sites with like neighbours, and to about 0.03 electron. A positive imbalance makes Vzz more positive, but uneven p orbitals, which aren't counted, often outweigh it.", "The gradient at Pd1, Pd2, Pd3 and Pd4 is what is left of large parts that cancel. In our repeats of gradients over 0.3 × 10²¹ V/m² that passed our other checks, our DFT code's and VASP's sizes differed by over a quarter at 3 of 36 sites of Pd and 12 of 55 of Pt.", "At Fe and Sn, a coarser mesh of k-points may change the gradient by up to a quarter, or by 0.04 × 10²¹ V/m² where it is small.", "Where the asymmetry is near 1, Vzz's sign and axis say little."]}, "run_times": {"this_property": ["Our DFT code, r²SCAN single point with electric field gradients, 2 runs (11 atoms, spin-polarised): 53 s (576 k-points) and 2.6 min (1,280 k-points) on 16 vCPUs (AMD EPYC).", "Our DFT code, r²SCAN single point (11 atoms, 576 k-points, spin-polarised): 66 s on 16 vCPUs (AMD EPYC).", "Together these used 73 vCPU-minutes."]}}